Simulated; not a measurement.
{"formula": "Sr2SnO4", "space_group": "P4_2/ncm", "property": "core-level binding energy in X-ray photoemission", "of": {"line": "O 1s"}, "method": {"name": "HSE06 without the valence electrons' spin–orbit coupling, with a core electron taken out of one atom in a supercell of 112 atoms, and the valence electrons relaxed (ΔSCF)", "program": "dft", "known_error": "In our tests without moments, this calculation in HSE06 missed 25 measured lines of B to Ti by 0.45 eV on average, mostly on the low side."}, "notes": ["The hole leaves the supercell charged. The DFT code adds 0.47 eV for its periodic images, with the electrons' permittivity of 3.6 that it gives in r²SCAN.", "Counted from the valence band's top, an energy tells as much of that top as of the atom's charge, and a spectrum that is counted from the Fermi level would lie higher.", "The sites of O are numbered as the structure lists them, and a value without a site is the mean over its atoms.", "The energies are the calculation's own, with no measured line to set their scale. In the supercell, the DFT code's search for a lower state of the electrons was off. Satellites, vibrations and surfaces are left out.", "The remaining notes are on the crystal's structure and ground state.", "The gap in r²SCAN is typically 20 to 30% too narrow, by our tests."], "structure": {"origin_choice": 2, "cell": {"a": 5.772, "c": 12.503}, "sites": [["Sr", "8i", 0.0116, 0.0116, 0.1468], ["Sn", "4c", 0, 0, 0.5], ["O", "4a", 0.75, 0.25, 0], ["O", "4e", 0.25, 0.25, 0.4753], ["O", "8i", 0.0364, 0.0364, 0.6628]], "relaxed_in": "r²SCAN", "starting_structure": "a calculated one from the Materials Project"}, "values": {"binding_energy_from_the_valence_band_top_eV": 526.26, "binding_energy_from_the_valence_band_top_by_site_eV": {"O1": 526.67, "O2": 526.56, "O3": 525.9}, "counted_from": "the valence band's top"}, "ground_state": {"method": "r²SCAN", "program": "dft", "energy_above_hull_meV_per_atom": 0, "magnetic_order": "none"}, "notes_on_the_results": {"notes": ["The same calculation in plain r²SCAN gives a mean of 527.72 eV. Part of that difference is the core's own, and alike in all of the element's crystals."]}, "run_times": {"this_property": ["HSE06 single point (28 atoms, 8 k-points): 11 s on 16 vCPUs (AMD EPYC).", "r²SCAN DFPT permittivity and Born charges with their ground state (28 atoms, 32 k-points, further k-points of its own for the field's response): 17 s on 16 vCPUs (AMD EPYC).", "pydefect, image-charge correction: 1 s on 4 vCPUs (Intel Xeon).", "HSE06 ΔSCF core-level binding energy from a ground state and a spin-polarised core-hole run, 3 runs (112 atoms, 2 k-points): 22 to 46 min each on 32 vCPUs (AMD EPYC), summing to 92 min.", "r²SCAN single point (28 atoms, 8 k-points): 4 s on 4 vCPUs (AMD EPYC).", "r²SCAN ΔSCF core-level binding energy from a ground state and a spin-polarised core-hole run, 3 runs (112 atoms, 2 k-points): 48 to 59 s each on 16 vCPUs (AMD EPYC), summing to 2.7 min.", "Together these used 50 vCPU-hours."]}}